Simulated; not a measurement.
{"formula": "ZrCoBi", "space_group": "F-43m", "property": "piezoelectric response", "method": {"name": "r²SCAN, from the Berry phases and stresses of strained cells, the Born charges and the vibrations at Γ, at 0 K", "program": "dft", "known_error": "In our tests of r²SCAN on three crystals like wurtzite, d₃₃ was 2 to 20% from the measured one, and a soft crystal's coefficients, or those whose electrons' and atoms' parts largely cancel, can be much further off."}, "notes": ["The coefficients are the independent ones of one domain, in Voigt's notation, with x along a and y in the plane of a and b. e is for a held strain, and d for a free crystal.", "The values leave out spin–orbit coupling."], "caution": "The crystal's structure or ground state is in some doubt; see the notes after the results.", "values": {"largest_longitudinal_e_C_per_m2": 0.91, "largest_longitudinal_d_pC_per_N": 8.1, "largest_shear_d_pC_per_N": 14.1, "size_of_hydrostatic_d_pC_per_N": 0.0, "largest_longitudinal_g_mV_m_per_N": 31.1, "largest_thickness_coupling_k2_percent": 1.6, "largest_shear_thickness_coupling_k2_percent": 4.3, "largest_clamped_film_e31f_C_per_m2": 1.05, "largest_harvesting_figure_GPa": 4.3, "e_C_per_m2": {"e14": -0.79}, "d_pC_per_N": {"d14": -14.1}, "elastic_constants_GPa": {"C11": 260, "C12": 66.3, "C44": 56.3}}, "structure": {"cell": {"a": 6.184}, "sites": [["Zr", "4a", 0, 0, 0], ["Co", "4c", 0.25, 0.25, 0.25], ["Bi", "4b", 0.5, 0.5, 0.5]], "relaxed_in": "r²SCAN", "starting_structure": "a calculated one from the Materials Project"}, "ground_state": {"method": "r²SCAN", "program": "dft", "energy_above_hull_meV_per_atom": 0, "magnetic_order": "none"}, "notes_on_the_results": {"notes": ["The longitudinal e is largest in size along [111], at −0.91 C/m². Of that, −0.18 comes from the electrons with the atoms held, and −0.73 from the atoms' shifts, to which the vibration at 218 cm⁻¹ (71% Co and 28% Zr, by kinetic energy) gives −0.60.", "A plate's most nearly longitudinal thickness vibration has a coupling k² of up to 1.6%, with the plate's normal along [111]. Along it, the static permittivity with the cell held is 28.2, and the stiffness against stretching is 206 GPa. A shear thickness vibration's k² is up to 4.3%, with the normal along [110].", "In a film that its substrate holds in the plane, the transverse coefficient e₃₁,f, which is the charge on its faces for a stretch in the plane, is up to 1.05 C/m² in size, with the film's normal along (x, y, z) = (0.40, 0.40, 0.82). The harvesting figure e₃₁,f²/ε is up to 4.3 GPa, with the normal along (x, y, z) = (0.40, 0.40, 0.82), where the film's relative permittivity is 28.8.", "In size, the largest longitudinal d is 8.1 pC/N, along [111]. The largest voltage coefficient g of a plate with electrodes on its faces, which is d over the free crystal's permittivity, both along its normal, is 31.1 mV m/N, along [111]. The largest shear coefficient of any cut is 14.1 pC/N in size, with the field along [001], and the shear in the plane normal to the field. The crystal isn't polar, so an equal pressure on all sides gives no polarisation.", "The remaining notes are on the crystal's structure and ground state.", "Spin–orbit coupling narrows the gap in r²SCAN little, if at all. In our tests on such compounds of Pb, Bi or Po, that gap was typically 20 to 30% narrower than HSE06's, which may itself be too wide."]}, "run_times": {"this_property": ["r²SCAN DFPT Γ-point phonons, permittivity and Born charges with their ground state (3 atoms, 6×6×6 k-mesh, 6×6×6 k-mesh for the field's response in a reduced basis): 47 s on 4 vCPUs (AMD EPYC).", "r²SCAN single point with Berry-phase polarisation, 3 runs (3 atoms, 8×8×8 k-mesh): 6 to 13 s each on 4 vCPUs (AMD EPYC), summing to 30 s.", "Together these used 5.1 vCPU-minutes."]}}